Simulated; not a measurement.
{"formula": "Cs3Ag2HgF9", "space_group": "P-3m1", "property": "electric field gradients and quadrupole couplings", "method": {"name": "r²SCAN", "program": "dft", "known_error": "These runs use the DFT code's usual PAW data, as the ground state did."}, "notes": ["The gradients are for atoms at rest. Vzz is the tensor's principal value of largest size. A coupling is the size of eQVzz/h, for the isotope's tabulated quadrupole moment Q (Stone, IAEA, INDC(NDS)-0833, 2021). A site's number counts its element's sites in the structure's order.", "Spin–orbit coupling is left out, which can move the gradients at and beside Hg. In our tests it moved some heavy elements' by next to nothing, and Bi's in Bi₂Se₃ by over half.", "We haven't compared a gradient at Hg with measurement, so the known error doesn't cover it.", "The remaining notes are on the crystal's structure and ground state.", "Without a U, r²SCAN can turn an insulating oxide or halide with moments into a metal.", "r²SCAN can give a metal moments that are too large, or that the real one lacks, and can choose the wrong order."], "caution": "Some of these results are doubtful; see the notes after them.", "structure": {"cell": {"a": 6.329, "c": 7.761}, "sites": [["Cs", "1a", 0, 0, 0], ["Cs", "2d", "1/3", "2/3", 0.334], ["Ag", "2d", "1/3", "2/3", 0.8407], ["Hg", "1b", 0, 0, 0.5], ["F", "3e", 0.5, 0, 0], ["F", "6i", 0.1689, 0.8311, 0.6719]], "relaxed_in": "r²SCAN", "starting_structure": "a calculated one from the Alexandria database"}, "values": {"sites": {"Cs1": {"Vzz_1e21_V_per_m2": 0.36, "asymmetry": 0.97, "isotope": "133Cs", "quadrupole_coupling_size_MHz": 0.03, "highest_NQR_line_MHz": 0.006}, "Cs2": {"Vzz_1e21_V_per_m2": -0.37, "asymmetry": 0.72, "isotope": "133Cs", "quadrupole_coupling_size_MHz": 0.03, "highest_NQR_line_MHz": 0.006}, "Ag": {"Vzz_1e21_V_per_m2": 3.66, "asymmetry": 0.02}, "Hg": {"Vzz_1e21_V_per_m2": 5.76, "asymmetry": 0.12, "Vzz_axis": "towards a neighbouring F", "isotope": "201Hg", "quadrupole_coupling_size_MHz": 53.9, "highest_NQR_line_MHz": 27.0}, "F1": {"Vzz_1e21_V_per_m2": 17.0, "asymmetry": 0.0}, "F2": {"Vzz_1e21_V_per_m2": 14.3, "asymmetry": 0.0}}}, "ground_state": {"method": "r²SCAN", "program": "dft", "energy_above_hull_meV_per_atom": 14, "magnetic_order": "antiferromagnetic"}, "notes_on_the_results": {"notes": ["At Cs1, Cs2, Ag, F1 and F2, a coarser mesh of k-points may change the gradient by up to a quarter, or by 0.04 × 10²¹ V/m² where it is small.", "The gradients are those of the magnetic state, whose order, uneven filling of the orbitals or slight distortion can give a site a gradient or an asymmetry that the structure's symmetry forbids. Where it makes a site's atoms differ, the largest is given. Vzz runs from +15.8 to +17.0 at F1 and from +13.2 to +14.3 at F2. An NQR line leaves out the hyperfine field of that order, which would split it.", "Where the asymmetry is near 1, Vzz's sign and axis say little.", "The remaining notes are on the crystal's structure and ground state.", "In its magnetic order, a distortion strains the crystal by up to 0.8% and shifts atoms by up to 0.04 Å, which is averaged out in the structure that is given."]}, "run_times": {"this_property": ["r²SCAN single point with electric field gradients (30 atoms, 180 k-points, spin-polarised): 1.9 min on 16 vCPUs (Intel Xeon).", "r²SCAN single point with electric field gradients on a coarser k-mesh as a check (30 atoms, 96 k-points, spin-polarised): 55 s on 16 vCPUs (Intel Xeon).", "Together these used 45 vCPU-minutes."]}}